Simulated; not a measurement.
{"property": "formation energy and charge levels of a defect in a 2D semiconductor or insulator", "host": "monolayer HfS₂ (1T)", "formula": "HfS2", "defect": "Te on a site of S beside a vacancy on a site of S in the same plane of atoms", "symbol": "Te_S–v_S", "series": ["Atoms on a site of S, beside a vacancy on a site of S in the same plane of atoms, in monolayer HfS₂, with what is put in changing", "Monolayers with Te on the site of an anion beside a vacancy on the site of an anion in the same plane of atoms, with the host changing"], "method": "Plane-wave PAW DFT in our DFT code, on a free-standing monolayer that repeats only in its plane, with no symmetry and no vibrations. r²SCAN+rVV10 made 64 rough relaxations in a cell of 36 sites at one k-point, from different sites, remade bonds, random moves and net spins, and from the lowest neutral shapes among 120 relaxations in a learned potential. The search had no starts from the learned potential PET-MAD. In 3,051 other cases its starts gave a neutral form over 0.1 eV (4% of a typical gap) below the other first starts' in 1.0%, and such a form of another defect in 2.4%. That test covered only neutral states. r²SCAN+rVV10 relaxed the lowest few at each charge in the main cell of 108 sites at Γ, and HSE06, which has no dispersion here, relaxed the lowest few of those, and each charge's shape at the next. r²SCAN+rVV10 also tried HSE06's lowest. rev-vdW-DF2 relaxed only r²SCAN+rVV10's lowest, or failing that HSE06's. Each of these three functionals has its own lattice, which is held. Forces were brought under 0.025 eV/Å. The charges from −2 to +2 were tried. The screened hybrid is a single point on HSE06's structure. It is r²SCAN with a share of exact exchange that follows the sheet's calculated screening, from 10% at short range to 100% at long range. Spin–orbit coupling is only in the values that name it, which are single points with any moment along the normal. Each listed charge's lowest state in the main cell was tested by our DFT code's search for lower electronic states. A charged cell is corrected to a lone defect by our own form of the dielectric-slab correction (after Komsa and others, Phys. Rev. X 4, 031044), with r²SCAN+rVV10's static polarisabilities and the far atoms' potentials.", "lab_check_and_known_error": "This kind missed its lab check for levels, sites and ionisation energies, and passed it for the type of doping. The levels were measured by tunnelling in Mo and W dichalcogenides on substrates, while these sheets are free, and are themselves uncertain by 0.1 to 0.35 eV. With spin–orbit shifts added, HSE06's one-electron levels missed 21 measured depths by 0.30 eV on average (14% of the gap, against a mark of 10%), mostly by being shallower, and ordered 87% of clearly different pairs rightly. Its charge transition levels missed 12 by 0.29 eV (15%), the screened hybrid's by 0.27 (14%), and both ordered only 55% rightly. HSE06 had the measured type of doping in 24 of 26 cases, and the site, shape or spin in 10 of 14, some of them measured on thicker crystals, and two hosts' ionisation energies missed by 3% on average. Before doubtful measurements were set aside those were 25 of 29, 10 of 15 and, for three hosts, 6%. No formation energy was checked against a measurement. In r²SCAN+rVV10, and mostly in Mo and W dichalcogenides, a cell about twice as large moved formation energies and levels by 0.02 eV on average (under 1% of the mean energy or gap), though a shallow carrier's can move by 0.2. In that functional VASP repeated 49 formation energies to 0.02 eV on average (0.7% of their mean size), and 99 levels to under 0.01 eV (0.3% of the gap). In 59 cases from across this kind, a search with three times the starts found an HSE06 state that was over 0.1 eV lower (4% of a typical gap) at 10 of 195 charges, by up to 0.85 eV, though at none in a Mo or W dichalcogenide.", "definitions": "A defect counts as named while its guests stay near their sites and no other atom leaves its own by most of a bond. Other defects of the same atoms, such as swaps, weren't searched in full. Charge transition levels are thermodynamic, between the lowest shapes and spins found at each charge, and include the weakly screened energy of charging a sheet in vacuum. Of the band gaps, only the screened hybrid's and G₀W₀'s have that energy too, so a level just beyond another method's edge (a negative depth) can be inside a free sheet's gap. The screened hybrid's depths can be a few tenths of an eV too large, as its gap is mostly wider than G₀W₀'s and lacks spin–orbit coupling. A substrate or a dielectric would narrow the gap, and make donors and acceptors shallower. A carrier spreads over the cell if its mean weight on the outer half of the atoms is over 60% of that on all. A charge that is only such a carrier isn't counted, and a method that doesn't hold a charge has no value for its levels. A defect that is positive at mid-gap acts as a donor, and one that is negative as an acceptor, while a neutral one may still be a deep trap. There two charges are given where a level lies within 0.1 eV, and a neutral defect's spread carrier counts as given up. The screening length is 2π times the in-plane polarisability. One-electron levels are Kohn–Sham eigenvalues above that method's valence band, aligned by the far atoms with no charge correction. They're among the ten bands on either side of the last filled one, less those that spread over the cell. Without spin or spin–orbit coupling each holds two electrons. HSE06's solid reservoirs have r²SCAN+rVV10's cells, which are scaled to its own minimum unless they hold layers, chains or molecules. In a limit that is rich in one of the host's elements, the monolayer sets the other's, and no further compound is considered. A method in which the monolayer is unstable against its elements has no such limits. Heights count from the bent sheet, and nearest atoms are in Å from the defect's middle, with z along the normal. Moments are Hirshfeld's. A small v is a vacancy.", "notes": ["Te_S–v_S(0) is counted, in r²SCAN+rVV10 and the runs that start from it, with a net spin of 0 μB.", "Te_S–v_S(0) has another spin within 0.05 eV in HSE06, so its spin is undecided.", "At the charge -1, r²SCAN+rVV10 didn't hold a further electron at the defect.", "At the charge -2, r²SCAN+rVV10 didn't hold a further electron at the defect."], "host_values": {"lattice_constants_Å": {"HSE06": [3.649], "r²SCAN+rVV10": [3.633], "rev-vdW-DF2": [3.629]}, "bonds_in_HSE06_Å": {"Hf–S": [2.55]}, "band_gap_eV": {"HSE06": 2.18, "screened hybrid": 3.05, "r²SCAN+rVV10": 1.63, "rev-vdW-DF2": 1.22, "r²SCAN+rVV10 with spin–orbit coupling": 1.56, "G₀W₀ from r²SCAN, on HSE06's structure": 3.04}, "valence_band_from_the_vacuum_eV": {"HSE06": -7.06, "screened hybrid": -7.5, "r²SCAN+rVV10": -6.71, "rev-vdW-DF2": -6.52, "r²SCAN+rVV10 with spin–orbit coupling": -6.64}, "static_screening_length_in_r²SCAN+rVV10_Å": 101.8, "carriers_trapped_by_the_perfect_sheet": {"about": "In the same cells and methods, the sheet with no defect was searched for a pair of holes or of electrons that traps itself, from joined atoms and broken bonds, and in HSE06 for a single carrier, from a few distortions. A positive depth means that they are lower trapped than in the band, and a negative one that the state is metastable. No barrier to trapping was calculated, and none of this was checked against a measurement.", "states": [{"carriers": "two holes", "structure_in_HSE06": "Of the host's atoms, these have drawn together: S–S from 3.65 to 2.09 Å. Of the host's atoms, these have drawn apart: Hf–S from 2.55 to 3.66 Å (×2). The sheet bends by 0.2 Å across the cell.", "transition": "(+2/0)", "above_the_valence_band_eV": {"HSE06": -0.27, "screened hybrid": 0.06, "r²SCAN+rVV10": -0.7}}]}, "formation_energy_eV_per_formula_unit": {"HSE06": -5.32, "r²SCAN+rVV10": -5.21, "rev-vdW-DF2": -4.72}}, "formation_energy_when_neutral_eV": {"caution": "Some of these results are doubtful; see the notes after them.", "from solid Te (P3_121) and α-S": {"HSE06": 5.2, "r²SCAN+rVV10": 5.21, "rev-vdW-DF2": 4.57}, "on the two limits": "They are lower bounds, since a guest's own compounds with the host's elements may form first, which can raise them by several eV.", "Hf-rich, with Te from solid Te (P3_121)": {"HSE06": -0.11, "r²SCAN+rVV10": 0.0, "rev-vdW-DF2": -0.15}, "S-rich, with Te from solid Te (P3_121)": {"HSE06": 5.2, "r²SCAN+rVV10": 5.21, "rev-vdW-DF2": 4.57}, "notes_on_the_results": {"caution": ["A carrier spreads over the cell, so this value depends on the cell's size. In r²SCAN+rVV10 it moves by +0.24 eV from Γ to the zone's boundary. At the charge 0, r²SCAN+rVV10 has another shape or spin than HSE06, and rev-vdW-DF2 starts from that."]}}, "energy_to_part_it_into_its_two_neutral_defects_eV": {"HSE06": 0.03, "r²SCAN+rVV10": 0.03, "rev-vdW-DF2": 0.02}, "charge_with_the_Fermi_level_at_mid_gap": {"HSE06": "+2", "screened hybrid": "+2", "r²SCAN+rVV10": "+2", "rev-vdW-DF2": "+2 or +1"}, "charges_stable_within_the_gap": {"HSE06": [2, 1, 0], "screened hybrid": [2, 1, 0]}, "charge_transition_levels": [{"transition": "(+2/+1)", "caution": "Some of these results are doubtful; see the notes after them.", "from_the_vacuum_eV": {"HSE06": -5.51, "screened hybrid": -5.48, "r²SCAN+rVV10": -5.68, "rev-vdW-DF2": -5.88, "r²SCAN+rVV10 with spin–orbit coupling": -5.67}, "above_the_valence_band_eV": {"HSE06": 1.55, "screened hybrid": 2.01, "r²SCAN+rVV10": 1.03, "rev-vdW-DF2": 0.64, "r²SCAN+rVV10 with spin–orbit coupling": 0.97}, "below_the_conduction_band_eV": {"HSE06": 0.63, "screened hybrid": 1.04, "r²SCAN+rVV10": 0.59, "rev-vdW-DF2": 0.59, "r²SCAN+rVV10 with spin–orbit coupling": 0.59}, "notes_on_the_results": {"caution": ["A carrier spreads over the cell, so this is a shallow, band-like level whose depth is mostly set by the cell's size, above all in the screened hybrid. In r²SCAN+rVV10 it moves by +0.08 eV from Γ to the zone's boundary."]}}, {"transition": "(+1/0)", "caution": "Some of these results are doubtful; see the notes after them.", "from_the_vacuum_eV": {"HSE06": -5.15, "screened hybrid": -5.14, "r²SCAN+rVV10": -5.31, "rev-vdW-DF2": -5.52, "r²SCAN+rVV10 with spin–orbit coupling": -5.31}, "above_the_valence_band_eV": {"HSE06": 1.9, "screened hybrid": 2.35, "r²SCAN+rVV10": 1.39, "rev-vdW-DF2": 1.0, "r²SCAN+rVV10 with spin–orbit coupling": 1.33}, "below_the_conduction_band_eV": {"HSE06": 0.28, "screened hybrid": 0.7, "r²SCAN+rVV10": 0.23, "rev-vdW-DF2": 0.22, "r²SCAN+rVV10 with spin–orbit coupling": 0.23}, "notes_on_the_results": {"caution": ["A carrier spreads over the cell, so this is a shallow, band-like level whose depth is mostly set by the cell's size, above all in the screened hybrid. In r²SCAN+rVV10 it moves by +0.09 eV from Γ to the zone's boundary. At the charge 0, r²SCAN+rVV10 has another shape or spin than HSE06, and rev-vdW-DF2 starts from that."]}}], "agreement_of_the_methods": "HSE06, r²SCAN+rVV10 and rev-vdW-DF2 agree on the sign of the formation energy from the elements, and span 0.64 eV, or 12% of the largest. HSE06, screened hybrid, r²SCAN+rVV10 and rev-vdW-DF2 agree on its charge at mid-gap, though a level lies close to there. From the vacuum, the 4 functionals' (+2/+1) levels span 0.40 eV, or 18% of HSE06's gap. From the vacuum, the 4 functionals' (+1/0) levels span 0.38 eV, or 17% of HSE06's gap.", "states": [{"charge": 2, "method": "HSE06", "net_spin_μB": 0, "structure": "One Te lies 0.46 Å outwards and 0.18 Å sideways from a site of S, with 3 Hf at 2.83, 2.91 and 2.96 Å. A site of S is empty, and around it Hf–Hf is 4.15, 4.20 and 4.22 Å, against 3.65 Å in the perfect sheet. The two sites are 3.65 Å apart, in one plane of atoms. The sheet bends by 0.2 Å across the cell.", "Bader_charges_e": ["Te -0.87"], "one_electron_levels_in_the_gap_eV": {"HSE06": ["0.02: filled, 66% on S, 22% on Te, 12% on Hf"], "r²SCAN+rVV10 with spin–orbit coupling": []}, "charge_correction_eV": 1.9, "nearest_atoms": ["Te 0.86 -1.51 1.85", "Hf 1.02 -3.89 0.09", "Hf 2.85 -0.57 -0.04", "Hf -0.89 -0.88 -0.29", "Hf -2.96 2.72 -0.39", "Hf 1.26 2.73 -0.37", "S 2.75 -2.71 -1.37", "S 0.91 0.46 -1.41", "S -0.85 3.53 -1.50", "S -2.68 4.56 1.26", "S -2.62 0.48 -1.49", "S -2.67 -1.62 1.31", "S -4.43 1.56 1.25", "S 0.98 4.58 1.26", "S 2.75 1.63 1.29", "S 4.63 -1.62 1.42", "S -0.82 -2.89 -1.52", "S 2.83 -4.82 1.50", "S -0.90 -4.82 1.47"]}, {"charge": 1, "method": "HSE06", "net_spin_μB": 1, "structure": "One Te lies 0.46 Å outwards and 0.17 Å sideways from a site of S, with 3 Hf at 2.83, 2.90 and 2.96 Å. A site of S is empty, and around it Hf–Hf is 4.16 and 4.21 (×2) Å, against 3.65 Å in the perfect sheet. The two sites are 3.65 Å apart, in one plane of atoms. The sheet bends by 0.2 Å across the cell.", "Bader_charges_e": ["Te -0.89"], "electrons_spread_over_the_cell": 1, "one_electron_levels_in_the_gap_eV": {"HSE06": [], "r²SCAN+rVV10 with spin–orbit coupling": []}, "charge_correction_eV": 0.52, "nearest_atoms": ["Te 0.86 -1.52 1.86", "Hf 1.01 -3.88 0.09", "Hf 2.85 -0.56 -0.02", "Hf -0.90 -0.88 -0.27", "Hf 1.26 2.73 -0.34", "Hf -2.96 2.73 -0.36", "S 2.75 -2.70 -1.36", "S 0.91 0.46 -1.38", "S -0.85 3.54 -1.47", "S -2.62 0.48 -1.47", "S -2.69 4.58 1.27", "S -2.68 -1.62 1.32", "S -4.44 1.57 1.27", "S 0.98 4.60 1.28", "S 2.76 1.63 1.31", "S 4.63 -1.61 1.43", "S -0.83 -2.88 -1.52", "S 2.82 -4.82 1.51", "S -0.90 -4.83 1.47"]}, {"charge": 0, "method": "HSE06", "net_spin_μB": 2, "structure": "One Te lies 0.48 Å outwards and 0.16 Å sideways from a site of S, with 3 Hf at 2.83, 2.90 and 2.97 Å. A site of S is empty, and around it Hf–Hf is 4.17, 4.20 and 4.22 Å, against 3.65 Å in the perfect sheet. The two sites are 3.65 Å apart, in one plane of atoms. The sheet bends by 0.1 Å across the cell.", "largest_moments_μB": ["Hf 0.10", "Hf 0.08", "Hf 0.07", "Hf 0.06", "Hf 0.06", "Hf 0.06", "Hf 0.05"], "Bader_charges_e": ["Te -0.92"], "electrons_spread_over_the_cell": 2, "one_electron_levels_in_the_gap_eV": {"HSE06": [], "r²SCAN+rVV10 with spin–orbit coupling": []}, "nearest_atoms": ["Te 0.86 -1.52 1.89", "Hf 2.85 -0.57 0.00", "Hf 1.01 -3.89 0.10", "Hf -0.89 -0.88 -0.24", "Hf 1.26 2.73 -0.32", "Hf -2.96 2.73 -0.34", "S 2.75 -2.70 -1.35", "S 0.91 0.47 -1.37", "S -0.85 3.54 -1.46", "S -2.61 0.49 -1.45", "S -2.69 4.58 1.29", "S -2.68 -1.62 1.33", "S -4.44 1.57 1.28", "S 0.98 4.60 1.30", "S 2.76 1.63 1.33", "S -0.83 -2.88 -1.50", "S 4.64 -1.61 1.45", "S 2.83 -4.82 1.52", "S -0.90 -4.83 1.48"], "next_states_found": [{"higher_by_eV": {"HSE06": 0.01}, "net_spin_μB": 0, "structure": "One Te lies 0.46 Å outwards and 0.16 Å sideways from a site of S, with 3 Hf at 2.83, 2.90 and 2.96 Å. A site of S is empty, and around it Hf–Hf is 4.16 and 4.22 (×2) Å, against 3.65 Å in the perfect sheet. The two sites are 3.65 Å apart, in one plane of atoms. The sheet bends by 0.2 Å across the cell."}, {"higher_by_eV": {"HSE06": 0.17}, "net_spin_μB": 0, "structure": "One Te lies 0.49 Å outwards and 0.18 Å sideways from a site of S, with 3 Hf at 2.88, 2.90 and 2.94 Å. A site of S is empty, and around it Hf–Hf is 3.53 and 3.56 (×2) Å, against 3.65 Å in the perfect sheet. The two sites are 3.65 Å apart, in one plane of atoms."}]}], "lowest_neutral_shapes_of_the_search": [{"method": "r²SCAN+rVV10, roughly, in the small cell", "above_the_lowest_eV": 0.0, "net_spin_μB": 0, "structure": "One Te lies 0.48 Å outwards and 0.14 Å sideways from a site of S, with 3 Hf at 2.85, 2.88 and 2.96 Å. A site of S is empty, and around it Hf–Hf is 4.08, 4.10 and 4.12 Å, against 3.63 Å in the perfect sheet. The two sites are 3.63 Å apart, in one plane of atoms."}, {"method": "r²SCAN+rVV10, roughly, in the small cell", "above_the_lowest_eV": 0.04, "net_spin_μB": 2, "structure": "One Te lies 0.49 Å outwards and 0.16 Å sideways from a site of S, with 3 Hf at 2.88 (×2) and 2.94 Å. A site of S is empty, and around it Hf–Hf is 3.81, 3.85 and 3.88 Å, against 3.63 Å in the perfect sheet. The two sites are 3.63 Å apart, in one plane of atoms."}], "run_times": ["r²SCAN+rVV10 single point in our DFT code (36 atoms): 14 s on 4 vCPUs (AMD EPYC).", "r²SCAN+rVV10 rough relaxations of the search, up to eight in turn, in our DFT code, 14 runs (35 atoms): 89 to 977 s each on 4 vCPUs (AMD EPYC 9755).", "relaxations with a learned potential, and not DFT (35 atoms): 2 s on one shared H100.", "r²SCAN+rVV10 single point in our DFT code, 5 runs (107 to 108 atoms): 43 to 218 s each on 16 vCPUs (AMD EPYC, AMD EPYC 9755).", "r²SCAN+rVV10 relaxation in our DFT code, 9 runs (107 atoms): 153 to 813 s each on 16 vCPUs (AMD EPYC 9755, Intel Xeon Platinum 8488C).", "HSE06 single point in our DFT code (108 atoms): 17 s on one H200.", "HSE06 relaxation in our DFT code, 5 runs (107 atoms): 13 to 22 s each on one H100.", "HSE06 search for a lower electronic state in our DFT code, 4 runs (107 atoms): 38 to 96 s each on one H100.", "r²SCAN+rVV10 search for a lower electronic state in our DFT code, 3 runs (107 atoms): 417 to 1,426 s each on 16 vCPUs (AMD EPYC 9755).", "screened hybrid single point in our DFT code (108 atoms): 38 s on one H200.", "screened hybrid single point with a search for a lower electronic state in our DFT code, 3 runs (107 atoms): 47 to 148 s each on one H100.", "rev-vdW-DF2 single point in our DFT code (108 atoms): 30 s on 16 vCPUs (AMD EPYC).", "rev-vdW-DF2 relaxation with a search for a lower electronic state in our DFT code, 3 runs (107 atoms): 106 to 342 s each on 16 vCPUs (AMD EPYC 9755).", "r²SCAN+rVV10 spin–orbit single point in our DFT code (108 atoms): 22 s on one H100.", "r²SCAN+rVV10 spin–orbit single point with a search for a lower electronic state in our DFT code, 3 runs (107 atoms): 21 to 38 s each on one H100."]}